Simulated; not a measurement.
{"material": "amorphous SiO₂/largely crystalline HfO₂ with an oxide layer of 75% In and 25% Ti", "family": "dipole layers between amorphous silica and largely crystalline hafnia", "design": {"dopant": "In", "codopant": "Ti", "share": 25}, "added_cations_1e14_per_cm2": {"In": 5.44, "Ti": 1.81}, "method": "Learned potentials made this structure. NEP89 quenched the two films, and PET-MAD relaxed them, and then, with every mass set to 25 u, melted the middle of the stack at 5000 K, held it at 3200 K for 4.5 ps, cooled it to 1400 K in 9 ps and then to 100 K, and relaxed it. r²SCAN at 500 eV (PAW, Γ point, dipole correction) then relaxed it for up to 12 steps, towards 0.12 eV/Å. Atoms tagged 0 stayed where the potentials put them, and those tagged 2 moved as one body. The undoped stacks' and crystalline oxides' values were calculated beforehand in the DFT code, with the same PAW files. A threshold shift is the vacuum step of a blank, which is the same stack with a layer of HfO₂, less this stack's.", "check_against_measurements": "This method missed its check: for six elements, differences between mean shifts were 0.32 V off, where 0.25 was allowed and predicting no change gives 0.44. That supports a large change's direction, and not its size. The other quantities are unchecked. No measured shift was compared for In. Measured with Ti alone, in other stacks: about +0.25 V for 1 nm of its oxide (Maeng et al., Applied Physics Letters 96, 082905, 2010).", "limits": "There is no silicon channel, gate metal or fixed charge, and the layer was put at the interface by hand. The potentials have no explicit long-range electrostatics. PET-MAD's energies favour large dipoles more than r²SCAN's do, so it probably exaggerates differences between layers. The slab's free faces can set its gap. The melt's height is fixed by an assumed volume for each oxide, which the added thickness mostly repeats.", "note": "This is one small glass. Its step scatters from glass to glass by 0.6 to 1.2 V, depending on the layer, so only the mean of many is a prediction. A state's shares are as the DFT code divides it among the atoms, and another division would give other shares.", "zero_of_the_shifts": "The blank only adds HfO₂ to HfO₂, which should shift nothing, yet its vacuum step lies 0.26 ± 0.05 V from that of the stack with no layer, for an unknown cause. So the zero of these shifts is unsure by about that much, and those from the blank were mostly more negative than the measured ones. This layer's mean shift is negative from the blank and positive from the stack with no layer, so the calculation doesn't show which way it moves a threshold.", "threshold_shift_of_all_cells_V": {"mean": -0.043, "standard_error": 0.065, "cells": 127, "mean_from_the_stack_with_no_layer": 0.22}, "r2SCAN": {"vacuum_step_hafnia_less_silica_eV": -2.275, "slab_gap_eV": 3.021, "highest_filled_state_shares": {"O": 0.95, "Si": 0.03, "Hf": 0.0, "In": 0.02, "Ti": 0.0}, "lowest_empty_state_shares": {"O": 0.39, "Si": 0.02, "Hf": 0.04, "In": 0.23, "Ti": 0.33}, "threshold_shift_V": 0.985, "largest_force_left_eV_per_angstrom": 0.461, "dopants": {"In": {"effective_coordination_number": 4.98, "oxygen_bond_angstrom": 2.143, "share_of_its_oxygens_on_Si": 0.24, "share_of_its_oxygens_on_Hf": 0.8}, "Ti": {"effective_coordination_number": 4.66, "oxygen_bond_angstrom": 1.924, "share_of_its_oxygens_on_Si": 0.36, "share_of_its_oxygens_on_Hf": 0.73}}, "Si_O_Si_bridges": 40, "oxygens_on_one_Si": 16, "O_O_bonds": 0}, "structure_from_the_learned_potentials": {"cell_angstrom": [10.5, 10.5, 29.0], "elements": "O Si O Si O O O Si Si Si Si O O O O O O O Si O O O O O O O O Si Si O O O Si Si Si Si O O O O O Si O Si Si O O Si O O O Si Si Si O O Si O O O O O O O O O O Si Si O O Si O O O Hf Hf O O O O Hf Hf O O Hf O O O Hf Hf O Hf O O O O O O Hf Hf Hf O Hf Hf O O O O O O O O O Hf Hf Hf O O O O Hf Hf O O O Hf O O Hf O Hf Hf O Hf O O O O Hf O O O O O O In O O O O Ti In O In O In O O O O Ti O In In", "tags": "000111001000100001110011001000101100001100001110000111111100111110111110122111221122221221111121112222111211111111122221222222111121212122122222111111111111111111111", "positions_angstrom": [[5.39, 8.342, 5.835], [2.246, 3.444, 5.919], [2.34, 6.485, 7.903], [3.774, 8.061, 11.062], [8.974, 5.287, 10.655], [4.884, 9.22, 15.085], [1.194, 2.421, 5.201], [0.856, 8.887, 6.417], [7.664, 4.506, 10.09], [4.861, 2.137, 6.534], [2.404, 6.354, 6.274], [0.125, 1.775, 7.526], [9.618, 9.411, 10.454], [1.341, 10.381, 5.98], [5.27, 7.155, 8.151], [6.27, 3.005, 6.545], [5.158, 4.375, 8.394], [3.833, 3.979, 10.405], [1.19, 2.971, 11.455], [4.678, 4.583, 12.888], [3.773, 2.955, 5.626], [7.704, 4.504, 8.429], [0.677, 8.929, 12.621], [8.603, 5.862, 18.838], [3.962, 6.274, 5.905], [1.108, 8.76, 8.015], [2.503, 8.121, 10.06], [6.443, 4.4, 7.398], [5.823, 9.786, 6.449], [7.312, 9.922, 5.86], [7.457, 0.371, 10.368], [1.628, 7.661, 5.679], [4.715, 5.031, 11.35], [6.912, 1.772, 10.964], [0.986, 2.712, 8.506], [5.941, 8.342, 9.006], [6.418, 5.698, 6.406], [5.719, 9.681, 8.077], [10.162, 2.656, 11.932], [2.184, 8.527, 14.786], [4.353, 1.982, 8.085], [0.433, 1.247, 6.023], [5.031, 0.62, 5.975], [8.786, 10.09, 6.413], [0.746, 8.302, 14.148], [5.126, 8.594, 10.353], [4.039, 6.493, 11.33], [1.553, 7.498, 8.917], [9.752, 8.802, 6.15], [9.444, 0.815, 5.561], [1.853, 4.984, 5.584], [6.204, 8.56, 15.687], [0.032, 5.153, 10.17], [6.018, 1.812, 14.07], [9.003, 10.468, 12.827], [6.726, 1.913, 12.593], [9.639, 9.214, 12.071], [5.513, 2.126, 10.252], [0.121, 3.906, 9.154], [8.699, 10.322, 8.028], [7.523, 8.36, 9.335], [6.284, 5.079, 10.771], [8.192, 5.345, 13.999], [0.382, 6.614, 9.583], [1.56, 2.189, 9.99], [2.088, 3.343, 7.518], [1.096, 4.655, 11.312], [8.337, 9.781, 9.524], [4.632, 3.084, 9.282], [7.892, 2.97, 10.533], [3.593, 9.018, 12.356], [5.295, 6.881, 6.549], [6.135, 6.949, 16.034], [7.895, 0.408, 23.795], [7.566, 9.158, 21.981], [4.798, 5.601, 19.54], [2.466, 10.398, 17.481], [0.685, 7.381, 20.09], [10.335, 0.412, 23.744], [5.038, 9.164, 21.785], [2.154, 2.573, 12.681], [8.762, 0.118, 14.813], [1.204, 3.908, 22.27], [2.644, 3.906, 23.796], [5.085, 7.412, 23.743], [9.04, 5.658, 23.37], [0.114, 4.299, 15.208], [7.894, 3.908, 23.799], [2.317, 2.158, 21.982], [0.091, 2.142, 19.544], [7.521, 3.886, 18.624], [3.519, 7.295, 20.052], [0.826, 2.31, 15.998], [6.241, 0.192, 20.032], [2.644, 0.407, 23.796], [0.144, 3.53, 17.62], [9.146, 0.678, 19.509], [1.034, 0.408, 20.22], [7.567, 2.159, 21.983], [3.789, 5.657, 23.371], [3.79, 9.156, 23.37], [6.454, 3.909, 22.271], [6.22, 4.038, 20.188], [10.301, 5.432, 19.722], [10.242, 9.359, 19.679], [2.316, 9.158, 21.982], [8.934, 0.437, 16.834], [6.144, 7.362, 19.711], [1.025, 9.113, 18.124], [1.161, 3.922, 20.087], [8.513, 8.732, 18.851], [8.23, 4.129, 16.679], [6.747, 2.074, 18.228], [8.797, 6.703, 16.353], [7.639, 0.193, 18.236], [1.203, 0.408, 22.271], [9.04, 2.158, 23.372], [10.335, 3.913, 23.74], [10.289, 2.165, 21.786], [1.29, 1.515, 17.9], [7.895, 7.408, 23.796], [1.204, 7.408, 22.268], [9.04, 9.158, 23.37], [2.644, 7.406, 23.794], [10.288, 9.167, 21.784], [10.288, 5.666, 21.785], [7.345, 7.213, 17.981], [10.028, 8.993, 14.979], [6.515, 9.115, 17.238], [2.246, 7.374, 18.525], [2.317, 5.656, 21.982], [3.422, 9.946, 14.074], [6.454, 7.408, 22.27], [9.121, 3.601, 19.794], [6.453, 0.407, 22.27], [6.196, 5.366, 17.98], [7.567, 5.657, 21.984], [10.335, 7.413, 23.741], [2.225, 0.619, 15.594], [3.789, 2.157, 23.372], [5.039, 2.163, 21.788], [5.084, 3.912, 23.743], [5.085, 0.409, 23.742], [5.038, 5.666, 21.786], [3.432, 5.851, 17.951], [8.802, 7.872, 12.579], [6.682, 4.974, 15.473], [7.533, 8.72, 14.783], [4.466, 1.294, 13.878], [0.143, 6.774, 14.177], [3.808, 0.501, 18.848], [9.84, 5.159, 16.594], [2.345, 4.092, 17.887], [0.751, 5.923, 17.901], [4.757, 9.128, 19.616], [3.565, 8.693, 17.775], [9.507, 3.696, 13.505], [3.878, 3.69, 19.213], [2.554, 3.388, 15.849], [6.908, 0.874, 14.986], [9.856, 1.883, 14.715], [8.832, 7.196, 14.264], [5.733, 3.247, 14.868], [5.022, 2.006, 19.618], [3.554, 3.296, 13.974]]}, "structure_after_r2SCAN": {"cell_angstrom": [10.5, 10.5, 29.0], "elements": "O Si O Si O O O Si Si Si Si O O O O O O O Si O O O O O O O O Si Si O O O Si Si Si Si O O O O O Si O Si Si O O Si O O O Si Si Si O O Si O O O O O O O O O O Si Si O O Si O O O Hf Hf O O O O Hf Hf O O Hf O O O Hf Hf O Hf O O O O O O Hf Hf Hf O Hf Hf O O O O O O O O O Hf Hf Hf O O O O Hf Hf O O O Hf O O Hf O Hf Hf O Hf O O O O Hf O O O O O O In O O O O Ti In O In O In O O O O Ti O In In", "tags": "000111001000100001110011001000101100001100001110000111111100111110111110122111221122221221111121112222111211111111122221222222111121212122122222111111111111111111111", "positions_angstrom": [[5.39, 8.342, 5.835], [2.246, 3.444, 5.919], [2.34, 6.485, 7.903], [3.834, 7.912, 11.03], [9.036, 5.212, 10.642], [5.024, 8.55, 14.868], [1.194, 2.421, 5.201], [0.856, 8.887, 6.417], [7.735, 4.443, 10.089], [4.861, 2.137, 6.534], [2.404, 6.354, 6.274], [0.125, 1.775, 7.526], [9.74, 9.174, 10.213], [1.341, 10.381, 5.98], [5.27, 7.155, 8.151], [6.27, 3.005, 6.545], [5.158, 4.375, 8.394], [3.964, 3.877, 10.51], [1.282, 2.788, 11.351], [4.917, 4.396, 12.996], [3.773, 2.955, 5.626], [7.704, 4.504, 8.429], [0.793, 8.384, 12.285], [9.021, 4.949, 18.128], [3.962, 6.274, 5.905], [1.108, 8.76, 8.015], [2.636, 8.033, 9.97], [6.443, 4.4, 7.398], [5.823, 9.786, 6.449], [7.312, 9.922, 5.86], [7.566, 0.251, 10.342], [1.628, 7.661, 5.679], [4.852, 4.928, 11.437], [6.999, 1.643, 10.902], [0.986, 2.712, 8.506], [5.941, 8.342, 9.006], [6.418, 5.698, 6.406], [5.719, 9.681, 8.077], [10.293, 2.263, 11.68], [2.29, 7.752, 14.436], [4.353, 1.982, 8.085], [0.433, 1.247, 6.023], [5.031, 0.62, 5.975], [8.786, 10.09, 6.413], [0.871, 7.621, 13.748], [5.218, 8.479, 10.413], [4.118, 6.364, 11.441], [1.553, 7.498, 8.917], [9.752, 8.802, 6.15], [9.444, 0.815, 5.561], [1.853, 4.984, 5.584], [6.346, 7.869, 15.372], [0.102, 5.096, 10.225], [6.065, 1.174, 13.952], [9.134, 9.967, 12.586], [6.835, 1.601, 12.55], [9.776, 8.748, 11.774], [5.625, 2.053, 10.183], [0.121, 3.906, 9.154], [8.699, 10.322, 8.028], [7.536, 8.29, 9.253], [6.374, 5.018, 10.805], [8.215, 4.796, 13.484], [0.47, 6.579, 9.692], [1.694, 2.142, 9.868], [2.088, 3.343, 7.518], [1.13, 4.469, 11.331], [8.397, 9.666, 9.459], [4.693, 3.05, 9.283], [7.953, 2.909, 10.596], [3.539, 8.882, 12.258], [5.295, 6.881, 6.549], [6.28, 6.261, 15.699], [8.357, -0.572, 23.239], [8.029, 8.178, 21.426], [5.195, 4.679, 19.04], [2.502, 9.722, 17.57], [1.08, 6.394, 19.545], [10.798, -0.567, 23.188], [5.5, 8.184, 21.23], [2.273, 2.319, 12.514], [8.866, -0.569, 14.522], [1.666, 2.928, 21.715], [3.106, 2.927, 23.241], [5.547, 6.432, 23.188], [9.503, 4.678, 22.815], [0.277, 3.582, 14.857], [8.357, 2.928, 23.243], [2.78, 1.178, 21.427], [0.198, 1.293, 19.105], [7.968, 3.001, 17.964], [3.898, 6.361, 19.496], [0.798, 1.584, 15.699], [6.677, -0.725, 19.53], [3.107, -0.573, 23.241], [-0.33, 2.553, 17.256], [9.464, -0.332, 19.211], [1.466, -0.602, 19.498], [8.029, 1.179, 21.428], [4.251, 4.677, 22.816], [4.252, 8.176, 22.814], [6.916, 2.929, 21.716], [6.673, 3.082, 19.613], [10.627, 4.463, 19.198], [10.554, 8.329, 19.164], [2.779, 8.178, 21.426], [9.431, -0.277, 16.517], [6.561, 6.451, 19.289], [1.226, 8.102, 17.582], [1.484, 2.98, 19.55], [8.838, 7.801, 18.336], [8.255, 3.496, 15.923], [7.167, 1.172, 17.709], [9.035, 6.037, 15.842], [8.019, -0.691, 17.85], [1.666, -0.572, 21.715], [9.503, 1.178, 22.816], [10.798, 2.933, 23.185], [10.752, 1.185, 21.231], [1.647, 1.147, 17.637], [8.358, 6.428, 23.24], [1.667, 6.428, 21.713], [9.502, 8.178, 22.815], [3.107, 6.426, 23.239], [10.751, 8.187, 21.229], [10.75, 4.687, 21.229], [7.636, 6.342, 17.473], [10.124, 8.279, 14.577], [6.762, 8.343, 16.921], [2.619, 6.444, 17.962], [2.779, 4.676, 21.426], [3.453, 9.367, 14.116], [6.916, 6.428, 21.715], [9.354, 2.793, 19.538], [6.916, -0.573, 21.714], [6.554, 4.508, 17.521], [8.029, 4.677, 21.429], [10.798, 6.433, 23.186], [2.217, -0.182, 15.572], [4.252, 1.177, 22.817], [5.502, 1.184, 21.232], [5.547, 2.932, 23.188], [5.548, -0.57, 23.187], [5.5, 4.687, 21.231], [3.829, 4.942, 17.402], [8.887, 7.421, 12.17], [6.619, 4.386, 14.819], [7.632, 8.064, 14.424], [4.531, 0.678, 13.701], [0.224, 6.118, 13.624], [4.134, -0.328, 18.621], [9.927, 4.447, 16.168], [2.737, 3.143, 17.521], [1.125, 4.817, 17.394], [5.146, 8.233, 19.09], [3.748, 8.01, 17.417], [9.418, 3.042, 13.269], [4.264, 2.826, 18.836], [2.585, 2.604, 15.526], [7.011, 0.212, 14.789], [9.86, 1.238, 14.386], [8.942, 6.576, 13.775], [5.691, 2.567, 14.776], [5.482, 1.164, 19.1], [3.721, 2.817, 13.778]]}, "run_times": ["melt and quench of 2 cells with the learned potential PET-MAD, 64 runs (165 atoms): 2,012 to 5,506 s each on 4 vCPUs (AMD EPYC, Intel Xeon).", "r²SCAN relaxation, 127 runs (165 atoms): 102 to 1,129 s each on 16 vCPUs (AMD EPYC, Intel Xeon).", "HSE06 single point, 4 runs (165 atoms): 474 to 1,427 s each on 16 vCPUs (AMD EPYC, Intel Xeon)."]}